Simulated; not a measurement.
{"formula": "LiNO3", "space_group": "R-3c", "property": "Seebeck coefficient against doping and temperature", "of": {"carriers": "holes"}, "method": {"name": "Boltzmann equation at a constant relaxation time, on r²SCAN's bands with spin–orbit coupling", "program": "The DFT code and BoltzTraP2 26.3.1", "known_error": "In our only tests with gaps over 1 eV in r²SCAN, on three oxides and TiCoSb, whose gaps reach 2.2 eV, it fell short of all 14 measured coefficients, typically by a third."}, "notes": ["BoltzTraP2 interpolated the bands from 201 k-points that symmetry leaves distinct, and misses further points near the edges by about 1 meV.", "Each mass is that of one parabolic band with as many holes and the same conductivity or Seebeck coefficient.", "The values without an axis are for grains of all orientations side by side.", "While one sign of carrier conducts, the coefficient depends on how the relaxation time changes with energy, and not on its length. The second set of values has scattering in proportion to the density of states, which in doped crystals missed measurements by more, nearly always falling short, and sometimes had the wrong sign.", "Doping only moves the Fermi level in the static crystal's bands, which is crude at 10²¹ per cm³. Phonon drag and polarons are left out, and whether the crystal can be so doped or so heated isn't calculated.", "The remaining notes are on the crystal's structure and ground state.", "The gap in r²SCAN is typically 20 to 30% too narrow, by our tests."], "caution": "Some of these results are doubtful; see the notes after them.", "structure": {"cell": {"a": 4.676, "c": 14.959}, "sites": [["Li", "6b", 0, 0, 0], ["N", "6a", 0, 0, 0.25], ["O", "18e", 0.2675, 0, 0.25]], "relaxed_in": "r²SCAN", "starting_structure": "a calculated one from the Materials Project"}, "values": {"net_doping_per_cm3": [1e+18, 1e+19, 1e+20, 1e+21], "seebeck_coefficient_microvolt_per_K": {"300 K": [853, 655, 457, 258], "600 K": [895, 697, 499, 299], "900 K": [914, 716, 517, 318]}, "seebeck_coefficient_with_scattering_by_density_of_states_microvolt_per_K": {"300 K": [858, 660, 461, 264], "600 K": [913, 715, 517, 318], "900 K": [943, 744, 546, 347]}, "seebeck_coefficient_by_axis_microvolt_per_K": {"a": {"300 K": [854, 655, 457, 258], "600 K": [896, 698, 499, 300], "900 K": [915, 717, 518, 319]}, "c": {"300 K": [846, 648, 449, 249], "600 K": [876, 678, 479, 278], "900 K": [887, 689, 490, 290]}}, "conductivity_over_relaxation_time_1e18_per_ohm_m_s": {"300 K": [0.0065, 0.065, 0.65, 6.5], "600 K": [0.006, 0.06, 0.6, 6.0], "900 K": [0.0056, 0.056, 0.56, 5.5]}, "conductivity_over_relaxation_time_by_axis_1e18_per_ohm_m_s": {"a": {"300 K": [0.0094, 0.094, 0.94, 9.4], "600 K": [0.0087, 0.087, 0.87, 8.7], "900 K": [0.0081, 0.081, 0.81, 8.0]}, "c": {"300 K": [0.00073, 0.0073, 0.073, 0.72], "600 K": [0.00061, 0.0061, 0.061, 0.6], "900 K": [0.0005, 0.005, 0.05, 0.49]}}, "fermi_level_below_the_valence_band_top_eV": {"300 K": [-0.2, -0.15, -0.09, -0.02], "600 K": [-0.45, -0.33, -0.21, -0.08], "900 K": [-0.7, -0.52, -0.34, -0.16]}, "conductivity_mass_in_electron_masses": {"300 K": [4.3, 4.3, 4.3, 4.4], "600 K": [4.7, 4.7, 4.7, 4.7], "900 K": [5.1, 5.1, 5.1, 5.1]}, "seebeck_mass_in_electron_masses": {"300 K": [16, 16, 16, 16], "600 K": [11, 11, 11, 11], "900 K": [8.7, 8.7, 8.6, 8.4]}, "highest_power_factor_over_relaxation_time_1e10_W_per_m_K2_s": {"300 K": 43, "600 K": 54, "900 K": 56}, "doping_at_that_power_factor_per_cm3": {"300 K": 1e+21, "600 K": 1e+21, "900 K": 1e+21}, "seebeck_coefficient_at_that_power_factor_microvolt_per_K": {"300 K": 258, "600 K": 299, "900 K": 318}, "gap_of_these_bands_eV": 3.67}, "ground_state": {"method": "r²SCAN", "program": "dft", "energy_above_hull_meV_per_atom": 0, "magnetic_order": "none"}, "notes_on_the_results": {"notes": ["The bands have a gap of 3.67 eV, against a gap of 3.67 eV without spin–orbit coupling.", "Within 0.3 eV of their top, the valence bands have maxima at a point near k = (0.23, 0.39, 1) (2 valleys) and at a point near k = (0.32, 0.35, 0.5) (2 valleys, 0.02 eV lower). Here k is in the reciprocal axes of the conventional cell. Valleys with a barrier of under 15 meV between them count as one.", "The highest power factor is sought among the dopings of 10¹⁷ to 10²¹ per cm³ that give the coefficient the carriers' own sign, and leave the Fermi level within 0.5 eV of the gap. At 300, 600 and 900 K it is still rising at one of those limits."]}, "run_times": {"this_property": ["r²SCAN+SOC single point with band energies, 2 runs (10 atoms, 108 k-points): 6 s (bands at 55 k-points) and 12 s (bands at 183 k-points) on 16 vCPUs (AMD EPYC).", "r²SCAN+SOC single point with band energies (10 atoms, 108 k-points, bands at 3 k-points): 6 s on 4 vCPUs (AMD EPYC).", "BoltzTraP2, band interpolation and Boltzmann transport (10 atoms, 6 bands, 201 irreducible k-points): 7 s on 4 vCPUs (Intel Xeon).", "BoltzTraP2, band interpolation and search for valleys (10 atoms, 6 bands, 201 irreducible k-points): 4 s on 4 vCPUs (Intel Xeon).", "Together these used 5.9 vCPU-minutes."]}}